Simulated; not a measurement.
{"molecule": "dioxane", "what": "The cross section and rate for the ionisation of 1,4-dioxane by electrons, with its polarisability, in the gas", "formula": "C4H8O2", "smiles": "C1COCCO1", "about": "Each species is calculated as one molecule in vacuum, in its lowest form found. Molecules are chosen to fill series, and some have never been made.", "series": ["The ions of ethers, in the gas"], "method": {"structure": "The lowest form found of the neutral, a singlet, from starts that the learned potential OrbMol-v2 proposed. It was relaxed in ωB97X-D3(BJ), in PySCF.", "cross_section": "The binary-encounter-Bethe (BEB) model of Kim and Rudd (Phys. Rev. A 50, 3954), a formula with no fitted constant, on the binding and kinetic energies of Hartree–Fock orbitals from PySCF 2.15.1. Those are in def2-TZVP. The level with the largest share (99%) of the orbital that ωB97X-D3(BJ)'s ion lacks is moved to ωB97M-V's vertical ionisation energy, as is any that lies above that, and the others keep Hartree–Fock's energies, which are often too deep. The rates depend strongly on those levels, so they're rougher than the peak. It's the total over all the ions that a collision gives, but leaves out excitation followed by autoionisation. Orbitals of like energies are listed together.", "on_G₀W₀'s_levels": "The same sum, on ωB97X-D3(BJ)'s orbitals in that basis, with their binding energies from PySCF's G₀W₀ (density-fitted, by analytic continuation), and with no level moved. Each estimates a band of the photoelectron spectrum, without spin–orbit coupling, though beyond about 20 eV a real band often breaks up into satellites. Levels that DFT puts deeper than 40 eV only keep DFT's energies, and are marked so. A level's make-up is Löwdin's, in the free atoms' orbitals.", "dipole_and_polarisability": "ωB97M-V without its VV10 term, in PySCF, with all electrons in x2c-TZVPPall and diffuse functions. The polarisability is the electronic part alone, from the dipole in small static fields."}, "checks_against_measurements": ["On 13 measured peak cross sections of main-group molecules (etchants, CO2 and halides of Si, Ga, Ge and Sn), BEB on Hartree–Fock's levels is off by a mean of 1.54 Å² (20.6%), and it misses the limits that were set beforehand (20% in values, 50% in their differences, and 85% of those with the right sign). Its mean signed error is -9.8%, and its largest is 3.71 Å². Its differences between related molecules are 38% off, and 10 of the 11 that are clearly not zero have the right sign. On those 13, BEB on G₀W₀'s levels is off by 22.7%, and misses the limits too. On 7 more (alcohols, oxides of nitrogen and C2H2), which are too few to judge, the two are off by 12.5% and 20.6%, or 16.1% and 19.5% with a rough value for SiMe4.", "The rates, and the cross sections away from the peak, aren't checked.", "On 240 measured photoelectron bands up to 20 eV, of 50 small closed-shell molecules with no metal (matched in order), G₀W₀ is off by a mean of 0.24 eV (1.6%) and at most 1.0 eV, which passes the limit of 3% that was set beforehand. On 58 measured first bands of closed shells, many with heavy atoms, G₀W₀ is off by a mean of 0.15 eV (1.3%) and at most 0.5 eV, which passes the limit of 3% that was set beforehand. Radicals' aren't checked.", "On 16 measured polarisabilities (of hydrides, halides, three metallocenes and OsO4), ωB97M-V is off by a mean of 0.31 Å³ (3.6%), which passes the limit of 6% that was set beforehand, as do its trends. Its mean signed error is -2.2%, and its largest is 0.93 Å³. Its differences between related molecules are 11% off, and 23 of the 23 that are clearly not zero have the right sign."], "vertical_ionisation_energy_eV": {"ωB97M-V": 9.32, "PBE0-D3(BJ)": 9.05, "r²SCAN-D4": 8.78, "B2GP-PLYP-D3(BJ)": 9.2, "CCSD(T)": 9.43}, "Hartree–Fock_orbitals_[binding_eV,kinetic_eV,electrons]": [[10.8, 57.4, 2, "moved to the ionisation energy"], [12.4, 47.3, 2], [12.5, 57.3, 2], [13.9, 31.2, 2], [14.0, 41.5, 2], [15.0, 32.7, 2], [15.1, 62.0, 2], [17.3, 41.6, 2], [17.5, 50.1, 2], [17.6, 32.3, 4], [19.0, 35.4, 2], [21.6, 37.2, 2], [24.2, 43.2, 2], [25.8, 47.5, 2], [28.4, 40.2, 2], [36.9, 70.9, 2], [38.1, 63.3, 2], [306.9, 436.0, 8], [559.4, 794.4, 4]], "BEB_cross_section_Å²": {"10 eV": 0.0704, "12 eV": 0.289, "15 eV": 1.01, "20 eV": 3.2, "30 eV": 7.21, "50 eV": 11.1, "70 eV": 12.2, "100 eV": 12.3, "200 eV": 10.2, "500 eV": 6.19, "1000 eV": 3.8}, "its_peak": {"eV": 86, "Å²": 12.4}, "BEB_rate_coefficient_for_Maxwellian_electrons_m³_per_s": {"kT = 2 eV": {"value": 1.9e-16, "with_the_methods'_highest_and_lowest_ionisation_energies": [1.8e-16, 2.4e-16]}, "kT = 3 eV": {"value": 1.6e-15, "with_the_methods'_highest_and_lowest_ionisation_energies": [1.6e-15, 1.9e-15]}, "kT = 5 eV": {"value": 1.2e-14, "with_the_methods'_highest_and_lowest_ionisation_energies": [1.2e-14, 1.3e-14]}, "kT = 10 eV": {"value": 7.1e-14, "with_the_methods'_highest_and_lowest_ionisation_energies": [7.1e-14, 7.3e-14]}}, "on_G₀W₀'s_levels": {"G₀W₀_levels_[binding_eV,kinetic_eV,electrons,make-up]": [[9.6, 60.3, 2, "65% O 2p"], [10.9, 60.2, 2, "77% O 2p"], [11.5, 50.8, 2, "47% O 2p, 26% H 1s"], [13.2, 31.7, 2, "58% C 2p, 40% H 1s"], [13.3, 42.4, 2, "45% C 2p, 31% H 1s"], [13.3, 63.8, 2, "81% O 2p"], [14.1, 33.7, 2, "74% C 2p, 22% H 1s"], [15.6, 39.1, 2, "47% C 2p, 33% O 2p"], [16.3, 51.1, 2, "47% O 2p, 46% C 2p"], [16.5, 32.5, 4, "53% C 2p, 28% H 1s"], [17.3, 35.1, 2, "48% C 2p, 26% O 2p"], [19.5, 36.9, 2, "34% C 2p, 29% H 1s"], [21.8, 45.0, 2, "33% C 2s, 30% O 2p"], [22.7, 48.9, 2, "35% C 2s, 26% C 2p"], [25.1, 41.5, 2, "58% C 2s, 20% H 1s"], [31.4, 71.5, 2, "63% O 2s, 21% C 2p"], [32.5, 62.6, 2, "52% O 2s, 23% C 2s"], [280.8, 435.6, 8, "99% C 1s", "DFT's"], [523.0, 793.8, 4, "100% O 1s", "DFT's"]], "BEB_cross_section_Å²": {"10 eV": 0.0397, "12 eV": 0.35, "15 eV": 1.4, "20 eV": 4.11, "30 eV": 8.63, "50 eV": 12.7, "70 eV": 13.9, "100 eV": 13.8, "200 eV": 11.3, "500 eV": 6.83, "1000 eV": 4.18}, "its_peak": {"eV": 82, "Å²": 14.0}, "BEB_rate_coefficient_for_Maxwellian_electrons_m³_per_s": {"kT = 2 eV": 2.3e-16, "kT = 3 eV": 2.1e-15, "kT = 5 eV": 1.5e-14, "kT = 10 eV": 8.5e-14}, "agreement": "Its first level, at 9.57 eV, is 3% above ωB97M-V's vertical ionisation energy. Its peak is 13% above that on Hartree–Fock's levels, and its rate at kT = 3 eV is 26% above theirs."}, "in_ωB97M-V": {"dipole_moment_D": 0.0, "mean_polarisability_Å³": 8.51}, "atoms_in_ωB97X-D3(BJ)_Å": "C 0.000 0.000 0.000; C -0.559 -1.409 0.125; O -1.864 -1.482 -0.430; C -2.724 -0.543 0.199; C -2.165 0.866 0.074; O -0.860 0.938 0.630; H 0.121 0.259 -1.070; H 0.980 0.078 0.495; H -0.587 -1.705 1.192; H 0.066 -2.129 -0.425; H -3.704 -0.621 -0.296; H -2.845 -0.802 1.270; H -2.137 1.162 -0.993; H -2.790 1.586 0.625", "run_times": ["ωB97X-D3(BJ) relaxations of a neutral species, with its vibrations, and its single points in four functionals and with spin–orbit coupling, and its ions at that structure, its Hartree–Fock orbitals and its dipole in small fields, in PySCF (14 atoms): 463 s on 4 vCPUs (AMD EPYC).", "ωB97X-D3(BJ) single points of a neutral and its cation, with the neutral's Hartree–Fock orbitals and G0W0 levels, in PySCF (14 atoms): 47 s on 4 vCPUs (AMD EPYC)."]}